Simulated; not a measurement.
{"property": "how strain changes a hop's barrier", "host": "fcc Cu", "formula": "Cu", "defect": "Au on a site of Cu paired with a vacancy of Cu", "symbol": "Au_Cu–v_Cu", "method": "Plane-wave PAW DFT, in a supercell of 108 sites with 4×4×4 k-points, Methfessel–Paxton smearing of 0.2 eV and the defect's own symmetry, at 0 K and without vibrations, dispersion or spin–orbit coupling. The starts are the lowest form and the highest saddle of the lowest path for long-range travel that a search with elastic bands had found in r²SCAN, without strain and with an older build. That path keeps the vacancy within 3.6 Å of the guest. PBEsol relaxed the atoms to 0.005 eV/Å without strain, and to 0.01 at each strain of the series. The saddle, to twice those forces, came from a minimum-mode search on 2×2×2 k-points that tested its curvature and order once but not its ends, and was mostly followed by relaxations across that mode and our own Newton steps along it. r²SCAN and RPBE each moved the atoms again, without strain. Each method has its own lattice and elastic constants, and its cutoff's middle is 390 eV in PBEsol, 450 eV in r²SCAN and 390 eV in RPBE. Each relaxed cell was searched for lower electronic states of that symmetry. A strained one starts from the unstrained structure and magnetic order, so another form may come lower under strain. Dipoles come from the stress less the perfect supercell's, averaged over the defect's own symmetry.", "known_error": "This kind missed its check against measurements. The main methods missed five measured migration volumes, all small and four of them in metals, by 93% of their mean size on average, and one in its sign. PBEsol came within 15% on average of ten activation volumes of diffusion in Cu, Ag, Au and Al, but those are mostly the vacancy's formation. Five interstitials' anisotropies at rest in bcc metals came within 4% on average, though four were measured only as one range. No compound or saddle's anisotropy was checked. The k-mesh suits the barrier and the migration volume, in which its error mostly cancels, but is coarse for each state's own relaxation volume and dipole. ", "definitions": "Strain and stress are positive in tension. The conventional cell's a lies along x and its b in the plane of x and y, and tensors are listed as xx, yy, zz, yz, xz and xy. The elastic dipole is minus the formation energy's slope in the strain, with the atoms' chemical potentials fixed. The relaxation volume is that energy's slope in the pressure, where 1 Å³ is 6.24 meV/GPa. It's the crystal's change of volume at a fixed number of sites. An atom's listed neighbours are only its nearest, and may leave out bonds that are over about a tenth longer. So these volumes and the series leave out the new site that a vacancy's atom may take elsewhere, which its formation volume and enthalpy would include. The barrier is the saddle's energy over the lowest form's, which needn't lie beside it, and leaves out the defect's formation. The migration dipole is the saddle's less the mean over the lowest form's orientations, and a positive migration volume means that pressure raises the barrier. Under biaxial strain the crystal is a film on the named plane with a free face, and under uniaxial stress a bar along the named direction with free sides, both by linear elasticity. Slopes are for the printed orientation under each equivalent plane or direction. The series takes at each sign the one that lowers the energy most, as if the defect could turn, and does so for the form and the saddle separately, so it gives the easiest copy of this hop, which needn't be enough for long-range travel. The barrier's slopes hold only while a strain splits the lowest form's orientations by less than kT.", "notes": ["Another saddle on the path lay within 0.15 eV of this one, and could become the highest under strain."], "host_crystal": {"space_group": "Fm-3m", "a_b_c_Å": {"PBEsol": [3.563, 3.563, 3.563], "r²SCAN": [3.576, 3.576, 3.576], "RPBE": [3.673, 3.673, 3.673]}, "volume_per_atom_Å3": {"PBEsol": 11.31, "r²SCAN": 11.43, "RPBE": 12.39}, "bulk_modulus_GPa": {"PBEsol": 168, "r²SCAN": 163, "RPBE": 124}, "elastic_constants_in_PBEsol_GPa": {"C11": 210, "C12": 148, "C44": 93}}, "lowest_form": {"structure_in_PBEsol": {"point_group_within_0.04_Å": "mm2", "in_words": "One Au has 11 Cu at 2.54 to 2.66 Å, and lies on a site of Cu, which in the perfect crystal has 12 neighbours at a mean 2.52 Å. A site of Cu, which in the perfect crystal has 12 neighbours at a mean 2.52 Å, is empty, with 1 Au at 2.40 Å and 11 Cu at 2.48 to 2.55 Å from its middle.", "nearest_atoms_Å": ["Au -0.85 -0.85 0.00", "Cu -0.91 2.60 0.00", "Cu 2.60 -0.91 0.00", "Cu 2.61 2.61 0.00", "Cu 0.86 2.62 1.77", "Cu 2.62 0.86 1.77", "Cu 0.86 2.62 -1.77", "Cu 2.62 0.86 -1.77", "Cu 0.90 -0.92 1.84", "Cu -0.92 0.90 1.84", "Cu 0.90 -0.92 -1.84", "Cu -0.92 0.90 -1.84", "Cu -2.74 0.90 0.00", "Cu 0.90 -2.74 0.00", "Cu -2.74 -0.92 1.81", "Cu -0.92 -2.74 1.81", "Cu -2.74 -0.92 -1.81", "Cu -0.92 -2.74 -1.81", "Cu -2.73 -2.73 0.00"]}, "Bader_charges_and_volumes_in_PBEsol": "Au -0.50 e and 18.1 Å³", "elastic_dipole_eV": {"PBEsol": [2.0, 2.0, 3.2, 0.0, 0.0, -0.7], "r²SCAN": [2.4, 2.4, 3.5, 0.0, 0.0, -0.8], "RPBE": [1.8, 1.8, 2.7, 0.0, 0.0, -0.6]}, "relaxation_volume_Å3": {"PBEsol": 2.3, "r²SCAN": 2.7, "RPBE": 2.7}}, "saddle": {"structure_in_PBEsol": {"point_group_within_0.04_Å": "mmm", "in_words": "One Au lies between the sites, with 4 Cu at 2.43 Å. A site of Cu, which in the perfect crystal has 12 neighbours at a mean 2.52 Å, is empty, with 7 Cu at 2.45 to 2.49 Å and 4 Cu at 2.74 Å from its middle. A second has the same distances.", "nearest_atoms_Å": ["Au 0.00 0.00 0.00", "Cu 0.96 -0.96 2.02", "Cu -0.96 0.96 2.02", "Cu 0.96 -0.96 -2.02", "Cu -0.96 0.96 -2.02", "Cu -2.60 0.86 0.00", "Cu -0.86 2.60 0.00", "Cu 2.60 -0.86 0.00", "Cu 0.86 -2.60 0.00", "Cu 2.63 2.63 0.00", "Cu -2.63 -2.63 0.00", "Cu -2.64 -0.88 1.78", "Cu 0.88 2.64 1.78", "Cu 2.64 0.88 1.78", "Cu -0.88 -2.64 1.78", "Cu -2.64 -0.88 -1.78", "Cu 0.88 2.64 -1.78", "Cu 2.64 0.88 -1.78", "Cu -0.88 -2.64 -1.78"]}, "Bader_charges_and_volumes_in_PBEsol": "Au -0.41 e and 19.3 Å³", "elastic_dipole_eV": {"PBEsol": [1.0, 1.0, 7.8, 0.0, 0.0, -2.1], "r²SCAN": [1.6, 1.6, 8.1, 0.0, 0.0, -1.9], "RPBE": [1.1, 1.1, 6.9, 0.0, 0.0, -1.6]}, "relaxation_volume_Å3": {"PBEsol": 3.1, "r²SCAN": 3.7, "RPBE": 4.0}}, "hop": {"largest_moves_between_its_ends": "Au by (1.6, 1.6, 0.0) Å", "barrier_eV": {"PBEsol": 0.83, "r²SCAN": 0.8, "RPBE": 0.7}, "migration_dipole_eV": {"PBEsol": [-1.4, -1.4, 5.4, 0.0, 0.0, -2.1], "r²SCAN": [-1.1, -1.1, 5.4, 0.0, 0.0, -1.9], "RPBE": [-0.9, -0.9, 4.9, 0.0, 0.0, -1.6]}, "migration_volume_Å3": {"PBEsol": 0.9, "r²SCAN": 1.0, "RPBE": 1.3}, "slopes_of_the_barrier": {"meV_per_%_of_biaxial_strain": {"(1 1 1), (1 1 -1)": {"PBEsol": -35, "r²SCAN": -35, "RPBE": -31}, "(1 -1 -1), (1 -1 1)": {"PBEsol": 12, "r²SCAN": 8, "RPBE": 5}}, "meV_per_%_of_strain_under_uniaxial_stress": {"[1 0 0], [0 1 0]": {"PBEsol": 30, "r²SCAN": 29, "RPBE": 25}, "[0 0 1]": {"PBEsol": -66, "r²SCAN": -63, "RPBE": -56}}}, "classical_rates_with_an_assumed_prefactor_of_1e13_per_s": {"at_400_°C": {"log10_of_hops_per_s": {"PBEsol": 6.8, "r²SCAN": 7.0, "RPBE": 7.8}, "factor_at_1_GPa_of_pressure": {"PBEsol": 0.91, "r²SCAN": 0.89, "RPBE": 0.87}, "range_of_the_methods_in_decades": 1.0}}}, "agreement_of_the_methods": "Each of the defect's volumes and slopes has 3 methods. Of the 7 that aren't close to zero, they agree on every sign, and their range is a median 17% of the largest size.", "series_in_PBEsol": {"hydrostatic_pressure": {"volume_change_%": [-1.5, 0.0, 1.5], "pressure_GPa": [2.62, 0.0, -2.42], "lowest_form": {"mean_distance_from_Au_to_its_11_nearest_Cu_Å": [2.573, 2.585, 2.598], "mean_distance_from_an_empty_site_of_Cu_to_its_neighbours_Å": [2.49, 2.506, 2.521]}, "saddle": {"mean_distance_from_Au_to_its_4_nearest_Cu_Å": [2.422, 2.434, 2.445], "mean_distance_from_an_empty_site_of_Cu_to_its_neighbours_less_any_that_has_left_its_site_Å": [2.558, 2.572, 2.586]}, "barrier_eV": [0.84, 0.826, 0.813]}, "biaxial_strain_on_(1 1 1)_unless_another_is_named": {"strain_%": [-2.0, -1.0, 0.0, 1.0, 2.0], "stress_GPa": [-7.39, -3.45, 0.0, 3.0, 5.59], "volume_change_per_unit_strain": 1.28, "lowest_form": {"plane": ["(1 -1 -1)", "(1 -1 -1)", null, "(1 1 1)", "(1 1 1)"], "mean_distance_from_Au_to_its_11_nearest_Cu_Å": [2.569, 2.577, 2.585, 2.598, 2.611], "mean_distance_from_an_empty_site_of_Cu_to_its_neighbours_Å": [2.482, 2.494, 2.506, 2.52, 2.534]}, "saddle": {"plane": ["(1 -1 -1)", "(1 -1 -1)", null, "(1 1 1)", "(1 1 1)"], "mean_distance_from_Au_to_its_4_nearest_Cu_Å": [2.421, 2.427, 2.434, 2.446, 2.46], "mean_distance_from_an_empty_site_of_Cu_to_its_neighbours_less_any_that_has_left_its_site_Å": [2.55, 2.561, 2.572, 2.586, 2.6]}, "barrier_eV": [0.812, 0.821, 0.826, 0.793, 0.749]}, "uniaxial_stress_along_[1 0 0]_unless_another_is_named": {"strain_%": [-1.0, 0.0, 1.0], "stress_GPa": [-0.84, 0.0, 0.92], "volume_change_per_unit_strain": 0.17, "lowest_form": {"direction": ["[1 0 0]", null, "[0 0 1]"], "mean_distance_from_Au_to_its_11_nearest_Cu_Å": [2.585, 2.585, 2.589], "mean_distance_from_an_empty_site_of_Cu_to_its_neighbours_Å": [2.504, 2.506, 2.507]}, "saddle": {"direction": ["[1 0 0]", null, "[0 0 1]"], "mean_distance_from_Au_to_its_4_nearest_Cu_Å": [2.434, 2.434, 2.439], "mean_distance_from_an_empty_site_of_Cu_to_its_neighbours_less_any_that_has_left_its_site_Å": [2.57, 2.572, 2.573]}, "barrier_eV": [0.799, 0.826, 0.771]}}, "run_times": ["PBEsol relaxation and search for lower states of the perfect supercell, in the DFT code (108 atoms): 77 s on 16 vCPUs (AMD EPYC).", "PBEsol relaxation and search for lower states, in the DFT code (107 atoms): 686 s on 16 vCPUs (AMD EPYC).", "PBEsol relaxations and searches for lower states under strain of the perfect supercell, in the DFT code, 5 runs (108 atoms): 120 to 403 s each on 16 vCPUs (AMD EPYC).", "PBEsol relaxations and searches for lower states under strain, in the DFT code, 3 runs (107 atoms): 998 to 1,922 s each on 16 vCPUs (AMD EPYC, Intel Xeon).", "PBEsol saddle search, in the DFT code (107 atoms): 373 s on 16 vCPUs (AMD EPYC).", "PBEsol saddle search and search for lower states, in the DFT code (107 atoms): 455 s on 16 vCPUs (AMD EPYC).", "PBEsol saddle searches and searches for lower states under strain, in the DFT code, 3 runs (107 atoms): 519 to 1,714 s each on 16 vCPUs (AMD EPYC).", "r²SCAN relaxation and search for lower states of the perfect supercell, in the DFT code (108 atoms): 148 s on 16 vCPUs (AMD EPYC).", "r²SCAN relaxation and search for lower states, in the DFT code (107 atoms): 439 s on 16 vCPUs (AMD EPYC).", "r²SCAN saddle search and search for lower states, in the DFT code (107 atoms): 407 s on 16 vCPUs (AMD EPYC).", "RPBE relaxation and search for lower states of the perfect supercell, in the DFT code (108 atoms): 75 s on 16 vCPUs (AMD EPYC).", "RPBE relaxation and search for lower states, in the DFT code (107 atoms): 422 s on 16 vCPUs (Intel Xeon).", "RPBE saddle search and search for lower states, in the DFT code (107 atoms): 298 s on 16 vCPUs (Intel Xeon)."]}